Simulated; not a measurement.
{"formula": "BaGa2GeSe6", "space_group": "P1", "property": "quasiparticle band gap", "method": {"name": "G₀W₀ from r²SCAN, without phonons or spin–orbit coupling, but for the values that name the coupling", "program": "dft", "known_error": "In our tests on 44 semiconductors without heavy atoms, none an oxide, G₀W₀ from r²SCAN missed the measured band gap by 0.15 eV on average, and was more often too wide."}, "notes": ["For the gap with spin–orbit coupling, each band edge is moved as the coupling moves it in r²SCAN.", "Excitons absorb light below this gap: by some tens of meV in a covalent semiconductor, by up to several tenths of an eV in an oxide, and by 1 to 4 eV where molecular ions or separate groups, such as NO₂⁻ or VO₄³⁻, hold them.", "The DFT code gives the quasiparticle levels, and our own scripts extrapolate them in plane waves and k-points and interpolate them onto a denser mesh of k-points.", "Coordinates of k are in the reciprocal axes of the conventional cell."], "structure": {"cell": {"a": 6.482, "b": 6.543, "c": 6.621, "alpha": 99.33, "beta": 102.23, "gamma": 99.08}, "sites": [["Ba", "1a", 0, 0, 0], ["Ga", "1a", 0.5412, 0.394, 0.8313], ["Ga", "1a", 0.806, 0.5329, 0.4162], ["Ge", "1a", 0.389, 0.8206, 0.5576], ["Se", "1a", 0.1259, 0.5893, 0.2783], ["Se", "1a", 0.2496, 0.1347, 0.5843], ["Se", "1a", 0.4455, 0.7372, 0.8956], ["Se", "1a", 0.5755, 0.2554, 0.1467], ["Se", "1a", 0.7219, 0.881, 0.4672], ["Se", "1a", 0.8866, 0.4474, 0.7573]], "relaxed_in": "r²SCAN+rVV10", "starting_structure": "a calculated one from the Materials Project"}, "values": {"band_gap_eV": 3.2, "gap_type": "indirect, but nearly direct", "valence_top_at": "Γ", "conduction_bottom_at": "zone-boundary point k = (0, 0.5, −0.5)", "least_direct_gap_eV": 3.25, "least_direct_gap_at": "Γ", "numerical_error_eV": 0.07, "quasiparticle_weight_at_valence_top": 0.77, "quasiparticle_weight_at_conduction_bottom": 0.79, "gap_between_the_same_states_in_r²SCAN_eV": 2.29, "gap_between_the_same_states_with_bare_exchange_eV": 8.4, "band_gap_with_spin_orbit_eV": 3.11, "conduction_bottom_with_spin_orbit_at": "near k = (0.21, 0.41, −0.45)", "least_direct_gap_with_spin_orbit_eV": 3.18}, "measured": ["Measured on BaGa2GeSe6 (R3): band gap 2.81 eV.", "Measured on BaGa2GeSe6 (trigonal, R3): band gap 2.22 eV.", "Measured on BaGa2GeSe6 (alloy, R3): band gap 2.22 eV."], "ground_state": {"method": "r²SCAN+rVV10", "program": "dft", "energy_above_hull_meV_per_atom": 0, "band_gap_eV": 2.25, "magnetic_order": "none"}, "notes_on_the_results": {"notes": ["G₀W₀ starts from r²SCAN without rVV10, whose gap on this structure is 2.27 eV.", "Other k-points, in another valley or along a flat band, lie so near an edge in energy that whether the gap is direct is too close to tell. Taken at face value, the valence band is 0.01 eV lower at a point near k = (0.3, 0.26, 0.25) than at Γ, and the conduction band is about as high at a point near k = (0.27, 0.38, −0.48) as at the zone-boundary point k = (0, 0.5, −0.5).", "On 18 k-points, with the screening and the empty bands cut off at 100 eV, G₀W₀'s gap is an unconverged 3.20 eV. Extrapolating the mesh, from 12 and 18 points, changes that by −0.03 eV. Extrapolating the basis, by runs with harder PAW files and cutoffs of up to 260 eV on a coarser mesh, and by a remainder that is fitted to higher cutoffs in small cells, changes it by +0.03 eV. An edge lies between the mesh's points, where the correction is interpolated. The numerical error is about ±0.07 eV, mostly from the basis."]}, "run_times": {"this_property": ["G₀W₀@r²SCAN quasiparticle energies with their ground state, 3 runs (10 atoms): from 22 s (18 k-points, 676 bands, 100 eV screening cutoff) to 41 s (2 k-points, 2,607 bands, 260 eV screening cutoff) on 16 vCPUs (AMD EPYC), summing to 91 s.", "G₀W₀@r²SCAN quasiparticle energies with their ground state, 3 runs (10 atoms, 2 k-points): from 7 s (676 bands, 100 eV screening cutoff) to 38 s (1,358 bands, 165 eV screening cutoff) on 4 vCPUs (AMD EPYC), summing to 70 s.", "r²SCAN+rVV10 single point with band energies, 2 runs (10 atoms, 48 k-points): 15 s (bands at 3 k-points) and 28 s (bands at 12 k-points) on 4 vCPUs (Intel Xeon 6975P-C).", "r²SCAN single point (10 atoms, 48 k-points): 21 s on 4 vCPUs (AMD EPYC).", "r²SCAN single point (10 atoms, 168 k-points): 16 s on 16 vCPUs (AMD EPYC).", "r²SCAN single point with band energies (10 atoms, 48 k-points, bands at 154 k-points): 21 s on 16 vCPUs (AMD EPYC).", "r²SCAN single point with band energies, 2 runs (10 atoms, 48 k-points): 25 s (bands at 30 k-points) and 26 s (bands at 44 k-points) on 4 vCPUs (AMD EPYC).", "r²SCAN+SOC single point with band energies (10 atoms, 48 k-points, with a search for the band edges over many further k-points): 2.2 min on 4 vCPUs (Intel Xeon 6975P-C).", "r²SCAN single point with band energies (10 atoms, 48 k-points, bands at 3 k-points): 36 s on 4 vCPUs (Intel Xeon Platinum 8124M).", "Together these used 58 vCPU-minutes."]}}